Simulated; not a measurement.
{"material": "amorphous Ge₄₇Se₃₀Te₂₃", "family": "selector and phase-change alloys", "design": {"base": "Ge", "second": "Te", "second_percent": 23, "third": "Se", "third_percent": 30, "fourth": null, "fourth_percent": 0}, "nominal_atomic_percent": {"Ge": 47.0, "Se": 30.0, "Te": 23.0}, "method": "One cell of this glass, which learned potentials quenched from the melt and DFT then relaxed. One cell's values scatter about the glass's. The melts were cooled under a load, which was chosen to bring six trial glasses near their measured densities. So fast a quench leaves more disorder than a real glass has, and the composition may really crystallise or unmix. VASP then calculated the cells in r²SCAN+rVV10 at one k-point, without spin. A cell counts as relaxed if no force is over 0.15 eV/Å. A learned potential proposes how the ions follow a strain or a field, and directions in which it slides are pinned. That can leave one cell's modulus a fifth too high. The moduli are Voigt's averages, an upper bound. Neighbours are counted within 0.4 Å of the sum of their covalent radii but not across four-membered rings, and their means are over the atoms. The mean bond length averages each kind of bond's median. The formation energy is from the elements' crystals and molecules, whose runs had their own cutoff and k-meshes, with no correction. The electrons' responses are plain r²SCAN's. The spectrum is of independent electrons on a finer mesh, with the empty bands raised by HSE06's shift. Tauc's line is fitted where α is 100,000 to 400,000 per cm. The index is at 1550 nm, from that spectrum alone. The index leaves out the defects' absorption, below the Tauc gap or under 0.25 eV in r²SCAN. A nearly gapless cell's index can be a fifth from the others'.", "check_against_measurements": {"summary": "Against measurements on chalcogenide films and glasses, this method's mean error, and its root-mean-square error in a change, were: density 3% low and 4% (32 cases, and 1 with no value); Young's modulus 14% low and 20% (32 cases); index 7% high and 11% (18 cases); dielectric constant κ 4% high and 24% (8 cases, and 2 with no value); Tauc gap 22% low and 29% (27 cases). Over amorphous materials of all sorts, they were 1% high and 2% for 50 bond lengths, and 1% high and 13% for 53 coordination numbers. Between like materials the Tauc gap did no better than predicting no change. There were too few cases to judge dielectric constant κ. No formation energy or thermal conductivity was compared.", "properties": {"density": {"bar": "met", "least_change_taken_as_resolved": "10%"}, "Young's modulus": {"bar": "missed, with an error in a change of 20%, against a bar of 13% and 44% for predicting no change", "least_change_taken_as_resolved": "22%"}, "refractive index": {"bar": "missed, with an error in a change of 11%, against a bar of 3.5% and 22% for predicting no change", "least_change_taken_as_resolved": "13%"}, "mean bond length": {"bar": "missed, with an error in a change of 2.7% among films, against a bar of 2% and 22% for predicting no change", "least_change_taken_as_resolved": "4%"}, "mean coordination number": {"bar": "missed, with an error in a change of 13% (15% among films), against a bar of 10% and 69% for predicting no change", "least_change_taken_as_resolved": "17%"}}, "failed": {"Tauc gap, between like materials": "an error in a change of 29%, against a bar of 9% and 24% for predicting no change"}}, "atoms_in_the_cell": {"Ge": 47, "Se": 30, "Te": 23}, "density_g_per_cm3": 5.141, "youngs_modulus_gpa": 30.729, "mean_coordination": 2.98, "mean_bond_length_angstrom": 2.588, "formation_energy_ev_per_atom": -0.055, "static_dielectric_constant": 24.316, "refractive_index": 4.066, "tauc_gap_ev": 0.658, "bulk_modulus_gpa": 22.666, "shear_modulus_gpa": 12.06, "electronic_dielectric_constant": 13.877, "hse06_gap_between_levels_at_gamma_ev": 0.969, "failures": [], "structure_from_the_learned_potential": {"cubic_cell_side_angstrom": 14.015, "positions_angstrom": {"Ge": [[4.639, 8.928, 10.081], [13.662, 6.56, 10.298], [4.723, 10.605, 5.308], [13.258, 13.997, 6.533], [12.54, 4.401, 4.549], [1.993, 2.662, 4.889], [6.796, 6.185, 8.3], [6.71, 2.12, 13.805], [11.52, 4.25, 0.394], [8.906, 10.309, 6.275], [5.493, 6.517, 2.506], [0.439, 10.4, 13.365], [2.115, 9.47, 10.348], [11.602, 1.4, 11.224], [4.829, 3.254, 0.928], [6.99, 11.794, 9.711], [13.368, 7.205, 0.378], [6.835, 9.372, 4.74], [1.506, 9.71, 4.191], [10.403, 14.014, 0.471], [6.585, 6.249, 12.623], [8.36, 1.214, 1.434], [10.496, 7.672, 8.651], [0.255, 2.358, 9.942], [10.618, 8.833, 3.287], [4.225, 0.994, 3.392], [2.983, 0.781, 12.611], [8.79, 6.411, 4.733], [8.619, 8.128, 1.778], [7.415, 10.786, 11.927], [5.847, 2.231, 10.113], [2.272, 2.097, 8.445], [9.813, 8.631, 13.644], [11.964, 12.221, 1.423], [5.703, 12.23, 0.786], [13.781, 12.114, 10.177], [13.452, 4.326, 11.287], [12.443, 8.828, 10.183], [1.648, 6.093, 3.988], [11.625, 12.361, 3.904], [7.423, 2.262, 6.716], [8.608, 13.11, 8.407], [11.331, 2.331, 3.427], [5.287, 12.615, 6.688], [1.22, 5.541, 6.911], [2.203, 13.06, 5.687], [10.227, 4.22, 8.843]], "Se": [[1.364, 13.745, 8.138], [10.01, 13.929, 12.11], [0.321, 3.306, 6.725], [2.91, 1.881, 0.824], [12.407, 10.636, 11.883], [5.905, 3.773, 8.08], [4.262, 0.662, 5.964], [6.416, 7.03, 5.267], [13.851, 0.846, 11.832], [3.231, 5.407, 5.64], [9.095, 9.199, 11.441], [10.796, 0.398, 4.835], [0.715, 4.026, 3.154], [11.321, 6.925, 12.842], [0.669, 0.549, 4.384], [10.175, 8.058, 6.213], [1.903, 11.583, 11.558], [0.241, 9.843, 8.767], [9.126, 3.037, 2.686], [1.718, 6.227, 9.071], [9.555, 11.125, 3.918], [8.84, 6.187, 9.821], [11.125, 3.729, 11.666], [12.102, 5.822, 8.268], [11.617, 9.811, 1.07], [13.997, 6.988, 5.464], [0.143, 12.553, 0.706], [7.611, 12.968, 6.231], [8.497, 1.414, 8.894], [7.841, 5.906, 1.634]], "Te": [[4.667, 12.828, 9.241], [4.954, 6.33, 10.334], [8.297, 11.745, 0.129], [4.321, 5.608, 13.977], [5.387, 3.505, 3.431], [11.966, 1.683, 8.672], [5.139, 9.702, 12.567], [6.734, 9.542, 8.426], [13.331, 11.314, 5.58], [5.67, 0.062, 12.643], [0.223, 4.594, 13.771], [2.891, 9.289, 6.481], [11.731, 6.075, 2.518], [2.339, 7.794, 2.282], [3.339, 2.998, 11.158], [10.806, 11.848, 8.019], [3.366, 11.595, 3.269], [7.518, 3.695, 11.906], [6.701, 13.722, 2.852], [6.269, 9.292, 2.094], [9.417, 4.134, 6.193], [1.589, 7.65, 12.147], [12.451, 1.618, 1.139]]}}, "structure_relaxed_by_dft": {"cubic_cell_side_angstrom": 14.121, "positions_angstrom": {"Ge": [[4.72, 9.17, 9.883], [13.913, 6.573, 10.465], [4.765, 10.603, 5.326], [13.35, 14.074, 6.245], [12.564, 4.486, 4.616], [1.878, 2.557, 4.937], [7.11, 6.234, 8.217], [6.808, 2.189, 13.863], [11.474, 4.706, 0.533], [9.359, 10.444, 6.751], [5.39, 6.492, 2.553], [0.557, 10.35, 13.387], [2.175, 9.597, 10.358], [11.657, 1.408, 11.404], [4.9, 3.317, 0.875], [7.09, 11.908, 9.722], [13.519, 7.356, 0.212], [6.876, 9.318, 4.639], [1.516, 9.628, 4.181], [10.373, 0.0, 0.527], [6.675, 6.466, 12.469], [8.348, 1.207, 1.49], [10.957, 7.697, 8.812], [0.21, 2.473, 10.12], [10.335, 8.862, 3.412], [4.173, 0.998, 3.341], [3.066, 0.84, 12.627], [8.636, 6.608, 4.598], [8.478, 8.23, 1.728], [7.48, 10.836, 11.936], [5.913, 2.296, 10.187], [2.292, 2.271, 8.765], [9.87, 8.694, 13.752], [11.887, 12.245, 1.394], [5.574, 12.369, 0.624], [0.066, 12.855, 10.221], [13.493, 4.394, 11.502], [12.835, 8.837, 10.188], [1.651, 5.985, 4.075], [11.633, 12.322, 3.92], [7.484, 2.366, 6.738], [8.623, 13.317, 8.417], [11.338, 2.342, 3.535], [5.312, 12.663, 6.713], [1.121, 5.352, 6.998], [2.164, 13.004, 5.614], [10.27, 4.284, 8.931]], "Se": [[1.705, 13.956, 8.619], [9.976, 14.096, 12.245], [0.062, 3.197, 6.636], [2.944, 1.985, 0.71], [12.585, 10.336, 12.006], [6.013, 3.87, 8.17], [4.172, 0.551, 5.946], [6.242, 7.023, 5.273], [14.0, 0.851, 11.992], [3.175, 5.243, 5.784], [9.319, 9.414, 11.528], [11.041, 0.322, 4.98], [0.644, 3.969, 3.188], [11.333, 6.911, 12.982], [0.685, 0.429, 4.199], [10.676, 8.381, 6.552], [1.978, 11.692, 11.619], [0.383, 9.786, 8.692], [8.973, 2.742, 3.171], [1.742, 6.023, 9.14], [9.505, 11.205, 4.238], [9.179, 6.438, 9.91], [11.174, 3.754, 11.836], [12.279, 5.722, 8.363], [11.523, 9.823, 1.269], [14.097, 6.911, 5.566], [14.022, 12.55, 0.513], [7.609, 13.154, 6.254], [8.624, 1.482, 8.891], [8.043, 5.905, 2.056]], "Te": [[4.7, 12.837, 9.288], [5.104, 6.525, 10.162], [8.166, 11.763, 0.114], [4.535, 5.739, 14.014], [5.274, 3.524, 3.442], [12.16, 1.588, 8.872], [5.245, 9.638, 12.487], [6.931, 9.736, 8.209], [13.404, 11.338, 5.551], [5.759, 0.116, 12.634], [0.094, 4.663, 13.993], [2.92, 9.262, 6.509], [12.126, 6.498, 2.603], [2.504, 7.629, 2.344], [3.447, 3.11, 11.239], [10.909, 12.111, 8.173], [3.266, 11.677, 3.377], [7.565, 3.795, 11.93], [6.59, 13.775, 2.743], [6.016, 9.199, 1.991], [9.366, 4.377, 6.187], [1.678, 7.676, 12.162], [12.331, 1.66, 1.226]]}}, "run_times": ["melt and quench on a learned NEP in LAMMPS, and an anneal on PET-MAD-S 1.6, 6 runs (100 atoms): 951 to 995 s each on 4 vCPUs (AMD EPYC).", "r²SCAN+rVV10 relaxation in VASP, 6 runs (100 atoms): 375 to 974 s each on 16 vCPUs (AMD EPYC).", "r²SCAN response to a field in VASP, 2 runs (100 atoms): 2,361 to 2,533 s each on 16 vCPUs (AMD EPYC).", "r²SCAN+rVV10 force constants in VASP, 2 runs (100 atoms): 327 to 810 s each on 16 vCPUs (AMD EPYC, Intel Xeon).", "r²SCAN+rVV10 elastic constants in VASP, 6 runs (100 atoms): 532 to 1,382 s each on 16 vCPUs (AMD EPYC, Intel Xeon).", "HSE06 levels in VASP, 4 runs (100 atoms): 115 to 309 s each on 16 vCPUs (AMD EPYC, Intel Xeon).", "r²SCAN optical spectrum in VASP, 4 runs (100 atoms): 393 to 788 s each on 16 vCPUs (AMD EPYC, Intel Xeon).", "r²SCAN response to a field in VASP, with no result, 2 runs: 3,949 to 7,659 s each on 16 vCPUs (AMD EPYC, Intel Xeon)."]}